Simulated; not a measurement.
{"formula": "Cu2HfTe2S", "space_group": "C2/m", "property": "spin–orbit splittings at the band edges", "method": {"name": "r²SCAN with spin–orbit coupling", "program": "dft", "known_error": "In our tests on 11 semiconductors with no atom heavier than tellurium, r²SCAN's split-off energies were typically 5% under the measured ones (in Carrier and Wei, arXiv:cond-mat/0403409), while its gaps are usually too narrow, and its spin splittings have had only one test against measurement (Sakano et al., arXiv:1205.3005)."}, "notes": ["The bands, and so the gap, were made self-consistent with spin–orbit coupling, with no atom moved.", "The crystal has an inversion, which with time reversal keeps every level twofold, so no band's spins are split.", "Coordinates of k are in the reciprocal axes of the conventional cell.", "The remaining notes are on the crystal's structure and ground state.", "r²SCAN puts Cu's and Ag's filled d levels too high, so such a compound's gap is typically 0.6 to 1.1 eV too narrow, and can close."], "structure": {"cell": {"a": 19.547, "b": 3.986, "c": 7.227, "beta": 98.42}, "sites": [["Cu", "4i", 0.0415, 0, 0.1614], ["Cu", "4i", 0.2872, 0, 0.5772], ["Hf", "4i", 0.3608, 0, 0.9498], ["Te", "4i", 0.2505, 0, 0.2161], ["Te", "4i", 0.4209, 0, 0.625], ["S", "4i", 0.083, 0, 0.8789]], "relaxed_in": "r²SCAN", "starting_structure": "a calculated one from the Open Quantum Materials Database"}, "values": {"r²SCAN_gap_without_the_coupling_eV": 0.56, "r²SCAN_gap_with_the_coupling_eV": 0.48, "valence_top_at": "Γ", "conduction_bottom_at": "zone-boundary point k = (0, 0, 0.5)", "valence_spin_splitting_meV": 0, "valence_spin_splitting_coefficient_α_eV_Å": 0, "conduction_spin_splitting_meV": 0, "conduction_spin_splitting_coefficient_α_eV_Å": 0}, "ground_state": {"method": "r²SCAN", "program": "dft", "energy_above_hull_meV_per_atom": 26, "magnetic_order": "none"}, "notes_on_the_results": {"notes": ["Without the coupling, neither edge is a threefold level that lies clear of the other bands, so no split-off energy is given."]}, "run_times": {"this_property": ["r²SCAN+SOC single point with band energies (12 atoms, 60 k-points, with a search for the band edges over many further k-points): 24 s on 16 vCPUs (AMD EPYC)."]}}